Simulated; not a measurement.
{"formula": "Ag4Au4Bi", "space_group": "I4/mmm", "property": "Bader charges", "method": {"name": "r²SCAN, with Bader's analysis of the density", "program": "our DFT code", "known_error": "In our tests on over 100 crystals, our DFT code's and VASP's mean charges of an element differed by 0.01 e in the median, and by about 0.3 e at most, in perchlorates, where our DFT code's match a calculation with all the electrons."}, "notes": ["A Bader charge is not an oxidation state: in a salt it's usually smaller, and in an alloy it also counts how the atoms share the space.", "Our own script averages the atoms' charges, and gives any maximum of the density on a bond between two like atoms of a non-metal or metalloid to those atoms.", "Electrons between the atoms, as in an electride, count as an atom's unless the density has a maximum there.", "The values leave out spin–orbit coupling."], "values": {"mean_charges_e": {"Ag": 0.14, "Au": -0.25, "Bi": 0.41}, "mean_basin_volumes_Å3": {"Ag": 17.0, "Au": 19.7, "Bi": 22.1}}, "structure": {"cell": {"a": 8.852, "c": 4.305}, "sites": [["Ag", "8h", 0.3259, 0.3259, 0], ["Au", "8i", 0.3388, 0, 0], ["Bi", "2a", 0, 0, 0]], "relaxed_in": "r²SCAN", "starting_structure": "a calculated one from the Alexandria database"}, "ground_state": {"method": "r²SCAN", "program": "our DFT code", "energy_above_hull_meV_per_atom": 78, "magnetic_order": "none"}, "run_times": {"this_property": ["Our DFT code, r²SCAN single point with Bader charges (9 atoms, 648 k-points): 37 s on 4 vCPUs (Intel Xeon)."]}}